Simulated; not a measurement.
{"material": "amorphous SiO₂/largely crystalline HfO₂ with an oxide layer of 50% Po and 50% Ti", "family": "dipole layers between amorphous silica and largely crystalline hafnia", "design": {"dopant": "Po", "codopant": "Ti", "share": 50}, "added_cations_1e14_per_cm2": {"Po": 3.63, "Ti": 3.63}, "method": "Learned potentials made this structure. NEP89 quenched the two films, and PET-MAD relaxed them, and then, with every mass set to 25 u, melted the middle of the stack at 5000 K, held it at 3200 K for 4.5 ps, cooled it to 1400 K in 9 ps and then to 100 K, and relaxed it. r²SCAN at 500 eV (PAW, Γ point, dipole correction) then relaxed it for up to 12 steps, towards 0.12 eV/Å. Atoms tagged 0 stayed where the potentials put them, and those tagged 2 moved as one body. The undoped stacks' and crystalline oxides' values were calculated beforehand in the DFT code, with the same PAW files. A threshold shift is the vacuum step of a blank, which is the same stack with a layer of HfO₂, less this stack's.", "check_against_measurements": "This method missed its check: for six elements, differences between mean shifts were 0.32 V off, where 0.25 was allowed and predicting no change gives 0.44. That supports a large change's direction, and not its size. The other quantities are unchecked. No measured shift was compared for Po. Measured with Ti alone, in other stacks: about +0.25 V for 1 nm of its oxide (Maeng et al., Applied Physics Letters 96, 082905, 2010).", "limits": "There is no silicon channel, gate metal or fixed charge, and the layer was put at the interface by hand. The potentials have no explicit long-range electrostatics. PET-MAD's energies favour large dipoles more than r²SCAN's do, so it probably exaggerates differences between layers. The slab's free faces can set its gap. The melt's height is fixed by an assumed volume for each oxide, which the added thickness mostly repeats.", "note": "This is one small glass. Its step scatters from glass to glass by 0.6 to 1.2 V, depending on the layer, so only the mean of many is a prediction. A state's shares are as the DFT code divides it among the atoms, and another division would give other shares.", "zero_of_the_shifts": "The blank only adds HfO₂ to HfO₂, which should shift nothing, yet its vacuum step lies 0.26 ± 0.05 V from that of the stack with no layer, for an unknown cause. So the zero of these shifts is unsure by about that much, and those from the blank were mostly more negative than the measured ones.", "threshold_shift_of_all_cells_V": {"mean": -0.823, "standard_error": 0.069, "cells": 125, "mean_from_the_stack_with_no_layer": -0.55}, "r2SCAN": {"vacuum_step_hafnia_less_silica_eV": -2.12, "slab_gap_eV": 0.992, "highest_filled_state_shares": {"O": 0.37, "Si": 0.02, "Hf": 0.01, "Ti": 0.06, "Po": 0.54}, "lowest_empty_state_shares": {"O": 0.37, "Si": 0.01, "Hf": 0.0, "Ti": 0.25, "Po": 0.36}, "threshold_shift_V": 0.781, "largest_force_left_eV_per_angstrom": 0.09, "dopants": {"Po": {"effective_coordination_number": 3.31, "oxygen_bond_angstrom": 2.098, "share_of_its_oxygens_on_Si": 0.62, "share_of_its_oxygens_on_Hf": 0.23}, "Ti": {"effective_coordination_number": 4.28, "oxygen_bond_angstrom": 1.876, "share_of_its_oxygens_on_Si": 0.33, "share_of_its_oxygens_on_Hf": 0.5}}, "Si_O_Si_bridges": 37, "oxygens_on_one_Si": 22, "O_O_bonds": 1}, "structure_from_the_learned_potentials": {"cell_angstrom": [10.5, 10.5, 30.0], "elements": "O Si O O O O Si O O O Si O O O Si O O Si O Si O Si O O O Si O Si Si O Si Si O O O O Si O O O O O Si O O O O O Si Si Si Si O O O O O O O O Si O O Si Si Si O O Si O Si O Hf O O O Hf Hf Hf O O O Hf Hf O O O Hf Hf O O Hf O O O O Hf O O Hf Hf Hf O O O O O O Hf O Hf O O O O O Hf O Hf Hf O Hf O Hf O O O O O O Hf O Hf O O O O O Hf Hf O O O O O Ti O Ti O O O O Po O Po O O Po O Ti O Ti O O Po O O O", "tags": "101011110110010110111010100010111101110000100001001010100100000101101100222222211122122112121111122112221122211121212121212121212211221212111211111111111111111111111111", "positions_angstrom": [[9.893, 1.759, 14.783], [9.276, 6.598, 9.107], [1.079, 5.541, 11.763], [2.996, 5.014, 5.39], [7.342, 2.06, 11.565], [10.17, 8.492, 11.67], [8.502, 5.175, 16.702], [8.971, 0.104, 10.545], [1.563, 6.036, 7.121], [8.761, 6.473, 10.656], [0.268, 1.778, 13.464], [9.256, 2.443, 7.675], [2.486, 1.594, 9.115], [7.667, 8.279, 12.465], [8.118, 1.306, 7.564], [1.132, 10.18, 10.328], [4.242, 5.204, 12.459], [5.619, 5.34, 8.661], [2.94, 7.392, 13.219], [2.617, 0.289, 10.053], [0.905, 8.258, 14.539], [3.418, 9.474, 7.644], [3.207, 0.707, 11.535], [8.483, 7.932, 8.589], [4.368, 2.195, 13.372], [4.455, 5.193, 6.093], [5.246, 6.572, 5.731], [1.819, 4.564, 6.458], [6.19, 8.836, 12.053], [4.248, 5.209, 7.751], [2.999, 2.002, 12.518], [0.923, 3.955, 11.555], [1.638, 5.358, 14.333], [10.484, 3.48, 10.264], [0.328, 7.123, 9.054], [5.472, 7.478, 11.46], [10.309, 10.065, 11.258], [8.16, 6.572, 15.946], [0.644, 3.569, 8.962], [4.739, 2.2, 7.807], [10.146, 8.079, 6.68], [4.772, 8.794, 7.068], [8.953, 7.42, 11.98], [6.522, 4.073, 8.142], [7.016, 1.912, 6.53], [3.622, 9.763, 9.247], [6.17, 6.789, 8.189], [6.426, 10.09, 11.018], [5.922, 2.996, 7.051], [5.887, 7.631, 6.816], [7.483, 0.777, 10.532], [8.675, 8.676, 7.163], [1.894, 1.703, 13.698], [8.685, 10.321, 7.212], [10.482, 3.193, 12.685], [0.257, 4.085, 6.354], [2.465, 3.141, 6.979], [9.582, 6.565, 13.213], [2.119, 8.528, 7.497], [7.323, 1.287, 8.978], [10.026, 3.853, 7.808], [3.101, 0.407, 6.911], [5.366, 3.873, 5.791], [5.492, 5.869, 11.642], [0.922, 7.451, 7.56], [0.395, 9.216, 15.747], [6.831, 5.31, 12.397], [9.201, 5.213, 8.208], [3.672, 7.21, 17.117], [5.356, 5.186, 10.21], [3.167, 1.871, 7.659], [7.318, 8.254, 6.326], [9.761, 2.344, 23.08], [8.406, 9.348, 24.541], [3.155, 5.844, 24.551], [8.405, 5.843, 24.542], [9.774, 5.843, 23.074], [7.104, 4.091, 24.18], [9.773, 9.345, 23.072], [8.962, 7.982, 18.819], [0.242, 8.496, 17.22], [6.954, 1.616, 14.756], [1.859, 7.594, 24.18], [7.11, 7.594, 24.172], [1.806, 0.009, 18.653], [8.347, 0.608, 22.59], [5.956, 2.346, 24.608], [5.48, 4.249, 17.049], [8.446, 8.268, 16.879], [3.097, 4.086, 22.599], [2.268, 6.415, 17.06], [1.851, 0.596, 24.188], [9.3, 9.644, 15.625], [3.842, 8.062, 18.5], [5.693, 3.937, 14.985], [3.751, 5.888, 20.842], [8.105, 7.276, 20.522], [0.703, 2.344, 24.61], [5.626, 4.092, 22.796], [5.664, 2.078, 19.281], [3.154, 3.984, 20.377], [4.521, 5.844, 23.078], [0.378, 4.092, 22.797], [5.966, 5.849, 24.6], [9.627, 5.812, 20.958], [9.688, 2.32, 20.997], [3.11, 7.596, 22.596], [5.625, 0.598, 22.796], [4.509, 2.345, 23.087], [4.306, 2.224, 20.914], [2.863, 0.504, 20.426], [9.777, 0.616, 18.97], [5.967, 9.343, 24.602], [4.181, 0.361, 15.596], [5.636, 7.596, 22.784], [6.772, 0.322, 19.454], [7.104, 0.597, 24.179], [7.142, 5.572, 20.337], [4.521, 9.346, 23.08], [2.674, 1.034, 17.068], [3.147, 2.347, 24.568], [2.973, 7.751, 20.516], [8.348, 4.085, 22.592], [8.488, 4.162, 20.44], [0.714, 5.848, 24.604], [9.42, 3.393, 18.758], [3.155, 9.347, 24.552], [7.171, 2.555, 20.472], [0.377, 0.598, 22.797], [3.096, 0.608, 22.601], [5.573, 9.308, 18.858], [1.638, 9.381, 20.837], [1.852, 4.091, 24.187], [8.398, 2.346, 24.559], [1.246, 7.328, 19.481], [0.388, 7.595, 22.787], [1.187, 2.3, 17.444], [8.361, 7.596, 22.586], [8.434, 0.77, 20.521], [0.247, 9.22, 19.273], [9.361, 9.392, 20.913], [0.713, 9.341, 24.603], [6.674, 9.002, 17.254], [9.93, 5.526, 17.412], [4.812, 6.104, 16.942], [0.313, 2.301, 19.026], [2.393, 3.224, 11.637], [0.967, 5.958, 18.246], [1.623, 4.595, 19.201], [6.431, 8.191, 20.114], [3.818, 8.081, 15.726], [8.569, 3.864, 15.685], [8.4, 1.846, 16.223], [1.58, 10.338, 15.839], [3.662, 5.755, 14.316], [4.218, 9.39, 20.823], [6.361, 2.304, 17.333], [7.278, 3.426, 13.186], [4.206, 0.654, 18.684], [5.0, 1.988, 15.113], [1.83, 2.279, 20.263], [0.906, 6.662, 13.282], [4.571, 3.812, 18.875], [10.475, 0.452, 12.597], [3.325, 9.357, 14.161], [7.268, 4.849, 17.689], [3.887, 2.732, 16.4], [5.276, 9.295, 13.338]]}, "structure_after_r2SCAN": {"cell_angstrom": [10.5, 10.5, 30.0], "elements": "O Si O O O O Si O O O Si O O O Si O O Si O Si O Si O O O Si O Si Si O Si Si O O O O Si O O O O O Si O O O O O Si Si Si Si O O O O O O O O Si O O Si Si Si O O Si O Si O Hf O O O Hf Hf Hf O O O Hf Hf O O O Hf Hf O O Hf O O O O Hf O O Hf Hf Hf O O O O O O Hf O Hf O O O O O Hf O Hf Hf O Hf O Hf O O O O O O Hf O Hf O O O O O Hf Hf O O O O O Ti O Ti O O O O Po O Po O O Po O Ti O Ti O O Po O O O", "tags": "101011110110010110111010100010111101110000100001001010100100000101101100222222211122122112121111122112221122211121212121212121212211221212111211111111111111111111111111", "positions_angstrom": [[10.046, 1.741, 14.778], [9.276, 6.598, 9.107], [1.282, 5.597, 11.79], [2.996, 5.014, 5.39], [7.724, 1.893, 11.48], [10.283, 8.496, 11.709], [8.776, 5.252, 16.701], [9.036, -0.126, 10.3], [1.563, 6.036, 7.121], [8.85, 6.485, 10.67], [0.259, 1.797, 13.361], [9.256, 2.443, 7.675], [2.486, 1.594, 9.115], [7.805, 8.254, 12.495], [8.118, 1.306, 7.564], [1.212, 10.188, 10.39], [4.383, 5.219, 12.509], [5.619, 5.34, 8.661], [3.091, 7.459, 13.281], [2.667, 0.301, 10.058], [1.031, 8.223, 14.599], [3.418, 9.474, 7.644], [3.356, 0.723, 11.481], [8.483, 7.932, 8.589], [4.262, 2.231, 13.424], [4.455, 5.193, 6.093], [5.246, 6.572, 5.731], [1.819, 4.564, 6.458], [6.334, 8.798, 12.056], [4.248, 5.209, 7.751], [3.01, 1.987, 12.458], [1.042, 4.023, 11.563], [1.89, 5.324, 14.364], [10.541, 3.614, 10.282], [0.328, 7.123, 9.054], [5.575, 7.469, 11.488], [10.323, 10.043, 11.203], [8.577, 6.66, 15.914], [0.644, 3.569, 8.962], [4.739, 2.2, 7.807], [10.146, 8.079, 6.68], [4.772, 8.794, 7.068], [9.089, 7.395, 12.01], [6.522, 4.073, 8.142], [7.016, 1.912, 6.53], [3.622, 9.763, 9.247], [6.17, 6.789, 8.189], [6.53, 10.023, 10.995], [5.922, 2.996, 7.051], [5.887, 7.631, 6.816], [7.609, 0.664, 10.465], [8.675, 8.676, 7.163], [1.864, 1.509, 13.517], [8.685, 10.321, 7.212], [10.64, 3.281, 12.705], [0.257, 4.085, 6.354], [2.465, 3.141, 6.979], [9.779, 6.554, 13.217], [2.119, 8.528, 7.497], [7.323, 1.287, 8.978], [10.026, 3.853, 7.808], [3.101, 0.407, 6.911], [5.366, 3.873, 5.791], [5.638, 5.848, 11.647], [0.922, 7.451, 7.56], [0.643, 9.232, 15.792], [7.001, 5.334, 12.318], [9.201, 5.213, 8.208], [3.874, 7.251, 17.128], [5.363, 5.201, 10.206], [3.167, 1.871, 7.659], [7.318, 8.254, 6.326], [10.052, 2.214, 23.119], [8.697, 9.218, 24.58], [3.446, 5.714, 24.59], [8.697, 5.714, 24.581], [10.065, 5.713, 23.113], [7.396, 3.962, 24.219], [10.065, 9.215, 23.111], [9.245, 7.91, 18.859], [0.517, 8.522, 17.28], [7.115, 1.734, 14.906], [2.15, 7.464, 24.22], [7.402, 7.465, 24.211], [2.069, -0.006, 18.72], [8.638, 0.478, 22.63], [6.247, 2.216, 24.648], [5.711, 4.277, 17.19], [8.72, 8.309, 16.934], [3.389, 3.956, 22.639], [2.463, 6.461, 17.049], [2.142, 0.466, 24.227], [9.561, 9.711, 15.736], [4.055, 8.046, 18.554], [5.634, 4.061, 15.184], [4.041, 5.788, 20.907], [8.406, 7.146, 20.539], [0.995, 2.214, 24.649], [5.918, 3.962, 22.835], [5.972, 1.999, 19.353], [3.429, 3.891, 20.423], [4.813, 5.714, 23.117], [0.669, 3.962, 22.836], [6.257, 5.719, 24.639], [9.942, 5.678, 21.004], [9.993, 2.178, 21.045], [3.401, 7.466, 22.635], [5.916, 0.468, 22.835], [4.8, 2.216, 23.126], [4.579, 2.105, 20.982], [3.164, 0.416, 20.461], [10.011, 0.488, 18.978], [6.258, 9.213, 24.641], [4.425, 0.41, 15.543], [5.928, 7.466, 22.823], [7.032, 0.21, 19.555], [7.395, 0.467, 24.218], [7.481, 5.427, 20.323], [4.812, 9.216, 23.119], [3.026, 0.993, 17.092], [3.438, 2.217, 24.608], [3.252, 7.644, 20.553], [8.639, 3.955, 22.631], [8.824, 4.023, 20.471], [1.005, 5.718, 24.644], [9.732, 3.255, 18.786], [3.446, 9.217, 24.591], [7.485, 2.436, 20.559], [0.669, 0.469, 22.836], [3.388, 0.478, 22.64], [5.849, 9.199, 18.947], [1.95, 9.28, 20.874], [2.144, 3.961, 24.226], [8.689, 2.216, 24.599], [1.516, 7.229, 19.537], [0.679, 7.465, 22.826], [1.464, 2.211, 17.444], [8.652, 7.466, 22.626], [8.724, 0.648, 20.559], [0.548, 9.134, 19.307], [9.673, 9.277, 20.963], [1.005, 9.212, 24.642], [6.903, 8.925, 17.327], [10.172, 5.488, 17.522], [4.981, 6.118, 17.005], [0.622, 2.132, 19.017], [2.475, 3.228, 11.577], [1.253, 5.884, 18.271], [1.979, 4.537, 19.191], [6.714, 8.031, 20.165], [4.029, 8.188, 15.796], [8.861, 3.921, 15.751], [8.648, 1.961, 16.234], [1.87, 10.309, 15.866], [3.858, 5.847, 14.311], [4.516, 9.277, 20.879], [6.782, 2.463, 17.586], [7.317, 3.289, 12.981], [4.513, 0.557, 18.734], [5.207, 2.191, 14.986], [2.117, 2.19, 20.283], [1.098, 6.667, 13.345], [4.853, 3.746, 19.014], [10.254, 0.564, 12.451], [3.606, 9.468, 14.22], [7.492, 5.053, 17.641], [4.186, 2.635, 16.584], [5.478, 9.301, 13.368]]}, "run_times": ["melt and quench of 2 cells with the learned potential PET-MAD, 64 runs (168 atoms): 2,137 to 4,847 s each on 4 vCPUs (AMD EPYC, Intel Xeon).", "r²SCAN relaxation, 127 runs (168 atoms): 443 to 2,405 s each on 16 vCPUs (AMD EPYC, Intel Xeon).", "HSE06 single point, 4 runs (168 atoms): 873 to 1,854 s each on 16 vCPUs (AMD EPYC, Intel Xeon)."]}